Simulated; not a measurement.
{"material": "amorphous Zn₃₆In₃₂Sn₃₂ oxide", "family": "amorphous oxide semiconductors", "design": {"base": "In", "second": "Sn", "second_percent": 32, "third": "Zn", "third_percent": 36, "fourth": null, "fourth_percent": 0}, "nominal_atomic_percent": {"In": 12.9, "O": 59.68, "Sn": 12.9, "Zn": 14.52}, "method": "The learned potential PET-MAD-S 1.6 cooled 6 melts of about 101 atoms (starting temperature 3400 to 4000 K) at 79 to 220 K/ps, with its pressure corrected to DFT's, to 45% of their starting temperature, and then to 300 K in a few ps. r²SCAN+rVV10 then relaxed each glass's atoms and volume at 0 K. Springs kept the hot anions from pairing. So fast a quench leaves more disorder than a real glass has, and the composition may really crystallise or unmix. VASP then calculated the cells in r²SCAN+rVV10 at one k-point, without spin. A cell counts as relaxed if no force is over 0.15 eV/Å. A learned potential proposes how the ions follow a strain or a field, and directions in which it slides are pinned. That can leave one cell's modulus a fifth too high. The moduli are Voigt's averages, an upper bound. Neighbours are counted within 1.32 times the cation's usual distance to its three nearest anions, and their means are over the cations. The mean bond length averages each kind of bond's median. The formation energy is from the elements' crystals and molecules, whose runs had their own cutoff and k-meshes, with no correction. The electrons' responses are plain r²SCAN's. ε∞ is from our DFT code, by perturbation theory on a 3×3×3 mesh, with the cells as VASP had relaxed them. The ions' part of κ is VASP's, with Born charges from a finite field at one k-point. The spectrum is VASP's, of independent electrons on a 3×3×3 mesh, with the empty bands raised by HSE06's shift. Tauc's line is fitted where α is 30,000 to 200,000 per cm, and no gap is given where it ends well below the cells' lowest transitions. The index is at 633 nm, from our DFT code's ε∞, with that spectrum's dispersion.", "check_against_measurements": {"summary": "Against measurements on dense films and bulk glasses of oxides and oxynitrides, this method's mean error, and its root-mean-square error in a change, were: density 1% low and 5% (45 cases); Young's modulus 18% low and 21% (29 cases); index 1% high and 3% (34 cases); dielectric constant κ 3% low and 37% (76 cases); Tauc gap 13% low and 23% (31 cases, and 1 with no value). Over amorphous materials of all sorts, they were 1% high and 2% for 50 bond lengths, and 1% high and 13% for 53 coordination numbers. No formation energy or thermal conductivity was compared. Those cases had ε∞ from VASP's finite field at one k-point, so the index and κ with our DFT code's ε∞ haven't been compared with measurements.", "properties": {"density": {"bar": "met", "least_change_taken_as_resolved": "12%"}, "Young's modulus": {"bar": "missed, with an error in a change of 21% (23% among films), against a bar of 11% and 64% for predicting no change", "least_change_taken_as_resolved": "26%"}, "refractive index": {"bar": "missed, with an error in a change of 4.1% among films, against a bar of 3.5% and 19% for predicting no change", "least_change_taken_as_resolved": "7%"}, "dielectric constant κ": {"bar": "missed, with an error in a change of 37% (45% among films), against a bar of 15% and 90% for predicting no change", "least_change_taken_as_resolved": "57%"}, "mean bond length": {"bar": "missed, with an error in a change of 2.7% among films, against a bar of 2% and 22% for predicting no change", "least_change_taken_as_resolved": "4%"}, "mean coordination number": {"bar": "missed, with an error in a change of 13% (15% among films), against a bar of 10% and 69% for predicting no change", "least_change_taken_as_resolved": "17%"}}}, "density_g_per_cm3": {"mean": 6.58, "standard_error": 0.024, "cells": 6}, "youngs_modulus_gpa": {"mean": 113.854, "standard_error": 3.725, "cells": 6}, "refractive_index": {"mean": 2.192, "standard_error": 0.008, "cells": 4}, "static_dielectric_constant": {"mean": 16.561, "standard_error": 0.432, "cells": 4}, "mean_coordination": {"mean": 5.324, "standard_error": 0.036, "cells": 6}, "mean_bond_length_angstrom": {"mean": 2.084, "standard_error": 0.003, "cells": 6}, "formation_energy_ev_per_atom": {"mean": -1.718, "standard_error": 0.006, "cells": 6}, "reuss_lower_bound_on_youngs_modulus_gpa": 104.325, "neighbours": {"In": {"O": {"number": 5.744, "median_distance_angstrom": 2.167}}, "O": {"In": {"number": 1.241, "median_distance_angstrom": 2.167}, "Sn": {"number": 1.241, "median_distance_angstrom": 2.065}, "Zn": {"number": 1.116, "median_distance_angstrom": 2.012}}, "Sn": {"O": {"number": 5.744, "median_distance_angstrom": 2.065}}, "Zn": {"O": {"number": 4.58, "median_distance_angstrom": 2.012}}}, "notes_on_the_results": {"remarks": ["1 of the 6 melts showed Bragg peaks at first, and ended amorphous only when cooled again, faster.", "HSE06's highest filled and lowest empty levels at Γ, which may be a defect's, lie 2.02, 2.21, 2.15, 2.09 eV apart in the cells. It puts the six levels on each side of the gap 1.16 eV further apart, on average, than r²SCAN does.", "No Tauc gap is given, since the fitted line ends below the cells' lowest transitions.", "The cells' own indices are 2.191, 2.184, 2.214, 2.180, and those cells' mean density is 6.577 g/cm³."]}, "run_times": ["r²SCAN response to a field in our DFT code, 4 runs (97 to 104 atoms): 27 to 33 s each on one H100."]}